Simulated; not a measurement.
{"material": "amorphous SiO₂/largely crystalline HfO₂ with an oxide layer of 75% Te and 25% Dy", "family": "dipole layers between amorphous silica and largely crystalline hafnia", "design": {"dopant": "Te", "codopant": "Dy", "share": 25}, "added_cations_1e14_per_cm2": {"Dy": 1.81, "Te": 5.44}, "method": "Learned potentials made this structure. NEP89 quenched the two films, and PET-MAD relaxed them, and then, with every mass set to 25 u, melted the middle of the stack at 5000 K, held it at 3200 K for 4.5 ps, cooled it to 1400 K in 9 ps and then to 100 K, and relaxed it. r²SCAN in our DFT code at 500 eV (PAW, Γ point, dipole correction) then relaxed it for up to 12 steps, towards 0.12 eV/Å. Atoms tagged 0 stayed where the potentials put them, and those tagged 2 moved as one body. The undoped stacks' and crystalline oxides' values were calculated beforehand in our DFT code, with the same PAW files. A threshold shift is the vacuum step of a blank, which is the same stack with a layer of HfO₂, less this stack's. The learned potential is poor for open 4f shells, so it melted Y in place of Dy, and only the DFT relaxation tells the two apart. There Dy is trivalent, with its 4f electrons held in the core, so their levels are left out of the gap.", "check_against_measurements": "This method missed its check: for six elements, differences between mean shifts were 0.32 V off, where 0.25 was allowed and predicting no change gives 0.44. That supports a large change's direction, and not its size. The other quantities are unchecked. Measured with Dy alone, in other stacks: about −0.25 V from a 1 nm cap, of which an unknown share reached the interface (Van Elshocht et al., Journal of Vacuum Science and Technology B 27, 209, 2009). No measured shift was compared for Te.", "limits": "There is no silicon channel, gate metal or fixed charge, and the layer was put at the interface by hand. The potentials have no explicit long-range electrostatics. PET-MAD's energies favour large dipoles more than r²SCAN's do, so it probably exaggerates differences between layers. The slab's free faces can set its gap. The melt's height is fixed by an assumed volume for each oxide, which the added thickness mostly repeats.", "note": "This is one small glass. Its step scatters from glass to glass by 0.6 to 1.2 V, depending on the layer, so only the mean of many is a prediction. A state's shares are as our DFT code divides it among the atoms, and another division would give other shares.", "caution": "Some of these results are doubtful; see the notes after them.", "zero_of_the_shifts": "The blank only adds HfO₂ to HfO₂, which should shift nothing, yet its vacuum step lies 0.26 ± 0.05 V from that of the stack with no layer, for an unknown cause. So the zero of these shifts is unsure by about that much, and those from the blank were mostly more negative than the measured ones.", "threshold_shift_of_all_cells_V": {"mean": -0.775, "standard_error": 0.076, "cells": 127, "mean_from_the_stack_with_no_layer": -0.503}, "r2SCAN": {"vacuum_step_hafnia_less_silica_eV": -0.249, "slab_gap_eV": 3.114, "highest_filled_state_shares": {"Si": 0.0, "O": 0.71, "Hf": 0.05, "Dy": 0.01, "Te": 0.23}, "lowest_empty_state_shares": {"Si": 0.01, "O": 0.43, "Hf": 0.06, "Dy": 0.01, "Te": 0.49}, "threshold_shift_V": -1.224, "largest_force_left_eV_per_angstrom": 0.097, "dopants": {"Dy": {"effective_coordination_number": 6.7, "oxygen_bond_angstrom": 2.295, "share_of_its_oxygens_on_Si": 0.0, "share_of_its_oxygens_on_Hf": 0.83}, "Te": {"effective_coordination_number": 3.34, "oxygen_bond_angstrom": 1.92, "share_of_its_oxygens_on_Si": 0.15, "share_of_its_oxygens_on_Hf": 0.7}}, "Si_O_Si_bridges": 45, "oxygens_on_one_Si": 6, "O_O_bonds": 0}, "structure_from_the_learned_potentials": {"cell_angstrom": [10.5, 10.5, 30.0], "elements": "Si Si O O O O O Si O O Si O O O Si O O O Si O O Si Si O O O O Si O O O O Si O Si O Si O Si O O O O O Si O Si Si Si O O Si Si O O O O O O Si O O O O O Si O Si Si O Si O O O O Hf O Hf Hf Hf O O O O O O Hf Hf Hf O O O Hf Hf Hf O O O O O Hf O O O O Hf Hf O O Hf O Hf O O O Hf Hf O O O Hf Hf O O Hf O Hf Hf O Hf O Hf O O O O O O O O O O O O O Dy O O Te Te O O O O O O O O Dy Te O Te O Te O Te O", "tags": "00011101010000001100100100011011000111101101111110000000010110110001011022212212211211211212211211212222111122221212121212111122212211111111222211111111111111111111111", "positions_angstrom": [[7.484, 8.54, 6.299], [7.099, 0.85, 6.288], [1.597, 6.34, 5.957], [5.363, 0.316, 12.006], [5.49, 4.767, 12.301], [8.081, 0.323, 11.724], [4.735, 9.194, 8.966], [1.73, 9.243, 11.654], [6.748, 2.186, 5.421], [9.964, 1.927, 11.264], [2.865, 2.581, 6.424], [6.34, 3.605, 7.532], [8.898, 7.745, 6.346], [1.711, 3.65, 5.987], [1.023, 4.974, 6.598], [5.766, 0.5, 7.187], [4.833, 6.521, 14.352], [0.09, 6.672, 15.73], [5.43, 6.338, 6.062], [4.28, 2.982, 5.784], [6.502, 2.521, 11.213], [6.027, 9.98, 8.438], [9.657, 0.68, 8.118], [9.482, 4.402, 14.783], [5.428, 6.012, 7.678], [2.886, 7.628, 7.914], [1.308, 4.886, 8.2], [4.395, 5.238, 13.425], [1.27, 6.238, 10.635], [9.919, 5.189, 6.406], [6.598, 0.361, 9.65], [0.505, 5.75, 13.215], [6.574, 5.019, 8.314], [10.076, 2.051, 8.912], [5.82, 3.424, 5.991], [1.69, 3.022, 10.246], [6.63, 0.886, 11.173], [3.05, 5.623, 12.568], [1.64, 6.342, 12.23], [6.456, 7.503, 5.633], [3.548, 1.201, 10.338], [10.033, 4.481, 9.991], [7.07, 8.876, 7.847], [1.68, 7.924, 12.569], [5.67, 3.908, 10.936], [6.541, 4.811, 9.902], [0.352, 5.357, 14.809], [3.823, 0.877, 11.931], [9.554, 0.33, 10.999], [3.097, 2.569, 8.023], [2.08, 8.963, 5.827], [1.762, 10.338, 6.658], [2.645, 7.499, 6.309], [8.332, 1.097, 7.307], [2.472, 10.2, 8.102], [7.482, 9.965, 5.487], [10.321, 6.966, 8.357], [2.368, 8.816, 10.235], [4.007, 6.961, 5.62], [0.469, 5.709, 9.336], [2.772, 10.227, 12.392], [2.395, 1.121, 5.903], [9.438, 10.271, 9.457], [4.256, 3.669, 10.171], [0.201, 0.15, 6.987], [9.241, 6.435, 7.236], [7.943, 5.784, 7.927], [0.088, 2.942, 10.116], [3.154, 8.936, 8.835], [0.234, 9.915, 11.641], [3.14, 2.62, 9.643], [5.884, 4.93, 5.335], [5.604, 4.105, 22.649], [5.606, 7.606, 22.642], [8.131, 0.612, 22.843], [0.345, 7.626, 20.51], [8.128, 7.61, 22.84], [4.347, 0.606, 24.226], [5.305, 0.632, 20.572], [9.597, 4.108, 24.238], [2.877, 7.602, 22.833], [1.576, 4.467, 15.311], [6.604, 0.698, 18.991], [0.357, 0.618, 22.645], [9.459, 2.229, 20.739], [1.479, 5.766, 20.958], [4.349, 4.104, 24.231], [8.711, 0.589, 16.542], [0.086, 0.56, 20.504], [5.637, 2.358, 24.606], [9.475, 6.081, 20.483], [0.353, 4.106, 22.655], [9.597, 7.609, 24.227], [2.564, 2.888, 14.473], [0.128, 4.092, 20.535], [3.198, 2.352, 24.661], [9.589, 9.274, 20.575], [6.708, 2.353, 20.997], [0.389, 9.36, 24.589], [4.572, 8.634, 18.587], [1.766, 9.356, 23.122], [0.355, 7.604, 22.644], [2.881, 0.609, 22.835], [3.198, 9.354, 24.647], [2.47, 1.287, 15.631], [7.96, 2.348, 19.309], [5.3, 4.094, 20.528], [3.975, 0.744, 18.855], [8.448, 5.864, 24.659], [9.601, 0.61, 24.229], [5.608, 0.616, 22.647], [1.761, 2.356, 23.134], [1.439, 4.046, 18.964], [5.637, 9.357, 24.593], [4.081, 9.484, 20.863], [7.013, 5.858, 23.131], [2.75, 2.353, 19.414], [8.129, 4.109, 22.852], [7.004, 0.999, 15.471], [3.199, 5.859, 24.657], [5.267, 7.86, 20.435], [7.016, 9.36, 23.13], [7.498, 9.47, 17.015], [4.247, 9.627, 15.417], [2.76, 9.479, 19.171], [9.208, 0.719, 18.574], [4.346, 7.603, 24.221], [1.761, 5.853, 23.134], [8.45, 9.359, 24.658], [2.754, 5.661, 19.014], [0.388, 5.86, 24.605], [7.013, 2.36, 23.137], [9.93, 1.608, 15.253], [9.159, 4.037, 19.142], [1.852, 7.554, 19.139], [1.519, 9.381, 20.967], [6.791, 7.454, 19.18], [5.046, 2.249, 16.748], [6.649, 9.418, 21.009], [3.934, 3.96, 18.991], [8.449, 2.358, 24.665], [5.637, 5.857, 24.598], [0.389, 2.356, 24.608], [2.878, 4.105, 22.849], [4.271, 6.044, 20.342], [5.389, 10.499, 17.097], [0.89, 2.799, 13.29], [1.475, 0.707, 19.096], [9.088, 7.814, 16.376], [5.125, 6.623, 16.311], [6.64, 4.007, 19.049], [4.184, 4.061, 14.489], [4.155, 2.337, 20.886], [9.555, 7.84, 18.201], [2.176, 9.44, 17.193], [7.921, 2.567, 17.17], [6.21, 5.13, 16.541], [9.867, 9.446, 15.85], [7.944, 9.313, 19.199], [7.904, 5.671, 19.254], [3.524, 6.079, 17.148], [6.513, 2.924, 15.865], [3.558, 2.124, 12.871], [9.602, 2.73, 13.803], [6.864, 5.614, 20.96], [2.395, 9.87, 15.414], [1.478, 2.431, 21.014]]}, "structure_after_r2SCAN": {"cell_angstrom": [10.5, 10.5, 30.0], "elements": "Si Si O O O O O Si O O Si O O O Si O O O Si O O Si Si O O O O Si O O O O Si O Si O Si O Si O O O O O Si O Si Si Si O O Si Si O O O O O O Si O O O O O Si O Si Si O Si O O O O Hf O Hf Hf Hf O O O O O O Hf Hf Hf O O O Hf Hf Hf O O O O O Hf O O O O Hf Hf O O Hf O Hf O O O Hf Hf O O O Hf Hf O O Hf O Hf Hf O Hf O Hf O O O O O O O O O O O O O Dy O O Te Te O O O O O O O O Dy Te O Te O Te O Te O", "tags": "00011101010000001100100100011011000111101101111110000000010110110001011022212212211211211212211211212222111122221212121212111122212211111111222211111111111111111111111", "positions_angstrom": [[7.484, 8.54, 6.299], [7.099, 0.85, 6.288], [1.597, 6.34, 5.957], [5.38, 0.308, 12.001], [5.517, 4.802, 12.241], [8.095, 0.33, 11.711], [4.735, 9.194, 8.966], [1.738, 9.226, 11.638], [6.748, 2.186, 5.421], [10.033, 1.888, 11.267], [2.865, 2.581, 6.424], [6.34, 3.605, 7.532], [8.898, 7.745, 6.346], [1.711, 3.65, 5.987], [1.023, 4.974, 6.598], [5.766, 0.5, 7.187], [4.788, 6.611, 14.183], [0.21, 6.775, 15.71], [5.43, 6.338, 6.062], [4.28, 2.982, 5.784], [6.516, 2.516, 11.202], [6.027, 9.98, 8.438], [9.657, 0.68, 8.118], [9.571, 4.464, 14.884], [5.428, 6.012, 7.678], [2.886, 7.628, 7.914], [1.308, 4.886, 8.2], [4.391, 5.283, 13.326], [1.229, 6.256, 10.63], [9.919, 5.189, 6.406], [6.609, 0.357, 9.643], [0.509, 5.781, 13.225], [6.574, 5.019, 8.314], [10.076, 2.051, 8.912], [5.82, 3.424, 5.991], [1.719, 3.016, 10.233], [6.641, 0.88, 11.169], [3.034, 5.586, 12.463], [1.632, 6.34, 12.214], [6.456, 7.503, 5.633], [3.594, 1.201, 10.318], [10.045, 4.457, 9.999], [7.07, 8.876, 7.847], [1.721, 7.915, 12.56], [5.692, 3.905, 10.913], [6.579, 4.804, 9.892], [0.429, 5.421, 14.843], [3.844, 0.877, 11.919], [9.572, 0.308, 11.001], [3.097, 2.569, 8.023], [2.08, 8.963, 5.827], [1.762, 10.338, 6.658], [2.645, 7.499, 6.309], [8.332, 1.097, 7.307], [2.472, 10.2, 8.102], [7.482, 9.965, 5.487], [10.321, 6.966, 8.357], [2.366, 8.792, 10.219], [4.007, 6.961, 5.62], [0.458, 5.7, 9.336], [2.772, 10.236, 12.335], [2.395, 1.121, 5.903], [9.449, 10.262, 9.45], [4.286, 3.675, 10.135], [0.201, 0.15, 6.987], [9.241, 6.435, 7.236], [7.943, 5.784, 7.927], [0.121, 2.923, 10.115], [3.154, 8.936, 8.835], [0.232, 9.863, 11.628], [3.169, 2.615, 9.638], [5.884, 4.93, 5.335], [5.473, 4.116, 22.325], [5.476, 7.616, 22.318], [8.001, 0.622, 22.519], [0.206, 7.654, 20.169], [7.998, 7.621, 22.516], [4.217, 0.616, 23.902], [5.179, 0.639, 20.251], [9.466, 4.118, 23.914], [2.747, 7.613, 22.509], [1.668, 4.539, 15.313], [6.493, 0.708, 18.675], [0.226, 0.629, 22.321], [9.328, 2.232, 20.434], [1.36, 5.775, 20.627], [4.218, 4.114, 23.908], [8.571, 0.605, 16.236], [-0.028, 0.581, 20.198], [5.507, 2.368, 24.282], [9.351, 6.086, 20.165], [0.222, 4.116, 22.331], [9.467, 7.619, 23.903], [2.582, 2.938, 14.45], [0.016, 4.106, 20.214], [3.067, 2.362, 24.337], [9.457, 9.314, 20.316], [6.579, 2.364, 20.67], [0.258, 9.371, 24.265], [4.498, 8.673, 18.28], [1.635, 9.367, 22.798], [0.225, 7.615, 22.32], [2.751, 0.619, 22.512], [3.068, 9.364, 24.323], [2.23, 1.323, 15.536], [7.846, 2.36, 19.006], [5.187, 4.096, 20.213], [3.866, 0.75, 18.522], [8.317, 5.874, 24.336], [9.47, 0.62, 23.906], [5.478, 0.626, 22.323], [1.631, 2.366, 22.811], [1.327, 4.064, 18.648], [5.506, 9.367, 24.27], [3.956, 9.485, 20.554], [6.883, 5.869, 22.807], [2.634, 2.364, 19.089], [7.998, 4.119, 22.528], [6.805, 0.987, 15.241], [3.068, 5.869, 24.334], [5.16, 7.873, 20.124], [6.885, 9.371, 22.806], [7.443, 9.454, 16.705], [4.045, 9.742, 15.148], [2.641, 9.491, 18.874], [9.095, 0.739, 18.25], [4.216, 7.614, 23.897], [1.63, 5.863, 22.81], [8.32, 9.37, 24.334], [2.647, 5.674, 18.74], [0.257, 5.871, 24.282], [6.883, 2.37, 22.813], [9.662, 1.594, 14.797], [9.045, 4.041, 18.828], [1.766, 7.56, 18.85], [1.394, 9.39, 20.637], [6.703, 7.457, 18.874], [4.858, 2.286, 16.393], [6.52, 9.434, 20.69], [3.825, 3.973, 18.687], [8.319, 2.369, 24.341], [5.506, 5.868, 24.274], [0.259, 2.366, 24.284], [2.747, 4.115, 22.525], [4.171, 6.053, 20.05], [5.271, 10.51, 16.804], [0.918, 2.974, 13.25], [1.369, 0.713, 18.787], [9.114, 7.855, 16.192], [5.131, 6.677, 16.13], [6.53, 4.025, 18.73], [4.206, 4.115, 14.397], [4.027, 2.336, 20.562], [9.523, 7.939, 18.018], [2.019, 9.378, 16.92], [7.777, 2.572, 16.86], [6.179, 5.154, 16.255], [9.834, 9.489, 15.631], [7.83, 9.343, 18.918], [7.798, 5.671, 18.925], [3.532, 6.139, 16.917], [6.369, 2.931, 15.566], [3.565, 2.122, 12.853], [9.594, 3.008, 13.617], [6.762, 5.61, 20.624], [2.202, 9.927, 15.19], [1.352, 2.442, 20.685]]}, "notes_on_the_results": {"known_limit": "Where our DFT code holds a lanthanide's 4f shell in the core, it uses pslibrary's PAW files with an added f projector. That projector was set by agreement with VASP, so a repeat in VASP isn't wholly independent. "}, "run_times": ["melt and quench of 2 cells with the learned potential PET-MAD, 64 runs (167 atoms): 2,079 to 9,464 s each on 4 vCPUs (AMD EPYC, Intel Xeon).", "r²SCAN relaxation in our DFT code, 127 runs (167 atoms): 166 to 764 s each on 16 vCPUs (AMD EPYC, Intel Xeon).", "HSE06 single point in our DFT code, 4 runs (167 atoms): 463 to 773 s each on 16 vCPUs (AMD EPYC)."]}